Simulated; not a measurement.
{"material": "amorphous Sb₂₄Ge₁₄Te₆₂", "nominal_atomic_percent": {"Ge": 14.0, "Sb": 24.0, "Te": 62.0}, "how_its_cells_were_made": "A learned potential (a NEP) cooled 6 melts of about 100 atoms (starting temperature 1200 K) at 0.7 to 6.3 K/ps, under 0.3 GPa, and another, PET-MAD, annealed them. VASP, in r²SCAN+rVV10 without spin, then relaxed each glass's atoms and volume at 0 K. The melts were cooled under a load, which was chosen to bring six trial glasses near their measured densities. So fast a quench leaves more disorder than a real glass has, and the composition may really crystallise or unmix.", "cell": "Number 4 of 6. One cell's values scatter about the glass's.", "atoms_in_the_cell": {"Ge": 14, "Sb": 24, "Te": 62}, "structure": {"method": "A learned potential's quench, last relaxed in r²SCAN+rVV10 by our DFT code.", "cubic_cell_side_angstrom": 15.083, "positions_angstrom": {"Ge": [[9.5, 7.94, 13.43], [12.65, 6.48, 6.02], [6.4, 2.92, 10.71], [5.59, 12.79, 3.13], [3.83, 11.33, 5.08], [3.88, 2.3, 8.3], [11.98, 11.55, 13.13], [0.56, 1.24, 11.95], [8.5, 2.05, 13.65], [9.27, 13.09, 0.93], [10.49, 9.95, 14.52], [6.29, 12.27, 8.74], [13.06, 6.89, 12.21], [13.75, 12.84, 9.95]], "Sb": [[8.87, 0.61, 3.66], [0.31, 8.51, 14.43], [10.18, 13.64, 7.92], [8.16, 11.61, 5.57], [12.4, 10.08, 8.36], [12.52, 3.01, 4.3], [2.66, 12.7, 11.49], [8.09, 13.09, 12.11], [4.7, 1.78, 0.74], [14.55, 3.06, 13.68], [12.83, 1.68, 8.33], [5.75, 6.79, 11.89], [1.79, 13.21, 1.78], [9.17, 7.76, 7.95], [4.28, 9.18, 2.54], [0.36, 9.66, 5.87], [1.75, 8.61, 10.75], [12.95, 10.46, 2.88], [5.03, 2.31, 4.8], [12.61, 14.54, 2.0], [4.08, 6.2, 0.18], [5.18, 5.73, 8.05], [9.09, 4.43, 5.54], [0.83, 2.14, 2.49]], "Te": [[7.17, 14.58, 1.44], [4.62, 8.19, 9.68], [1.93, 7.32, 1.66], [14.97, 13.76, 12.23], [10.95, 5.61, 3.82], [4.0, 11.7, 0.93], [11.68, 14.59, 10.17], [10.82, 1.66, 1.83], [7.15, 10.45, 3.17], [10.91, 5.5, 7.93], [14.04, 4.25, 2.25], [10.38, 12.88, 3.31], [14.74, 14.2, 7.83], [14.13, 0.43, 4.27], [2.43, 3.42, 0.2], [3.59, 0.18, 2.88], [8.52, 6.19, 0.02], [10.17, 4.16, 14.22], [8.1, 11.17, 14.69], [11.02, 13.91, 14.24], [6.66, 10.03, 7.4], [7.35, 5.42, 9.93], [14.33, 8.11, 3.76], [3.24, 4.39, 9.72], [14.42, 8.09, 8.05], [10.44, 1.0, 6.49], [10.83, 9.17, 6.1], [5.67, 11.68, 11.22], [5.71, 8.59, 0.17], [6.22, 3.52, 13.39], [14.39, 4.95, 10.97], [8.92, 1.9, 10.84], [4.07, 14.79, 13.97], [2.49, 1.66, 6.25], [2.13, 11.42, 9.05], [10.81, 8.96, 1.84], [11.85, 3.64, 10.53], [3.55, 4.66, 4.4], [14.83, 0.67, 0.27], [10.64, 6.98, 11.32], [0.49, 1.77, 9.44], [10.0, 11.32, 11.05], [6.58, 14.01, 5.69], [12.16, 1.84, 12.72], [7.56, 3.3, 3.23], [4.16, 0.3, 10.03], [7.78, 14.52, 9.38], [3.05, 8.92, 6.11], [2.67, 10.21, 12.92], [7.59, 8.93, 11.95], [1.4, 12.34, 4.43], [13.99, 9.27, 11.77], [14.32, 11.16, 0.53], [5.33, 6.17, 2.86], [13.15, 6.7, 14.78], [6.31, 2.82, 7.4], [7.51, 6.79, 5.82], [14.07, 4.02, 6.52], [1.87, 6.42, 12.62], [4.1, 13.06, 7.36], [13.01, 12.26, 6.55], [3.18, 1.77, 12.27]]}}, "density": {"method": "The volume that VASP's r²SCAN+rVV10 gave after the learned potential's quench.", "known_error": "It was about 4% under the measured density in 32 chalcogenide glasses and films.", "g_per_cm3": 5.73}, "thermal_conductivity": {"method": "Calculated by the harmonic theory of Allen and Feldman, in r²SCAN+rVV10 without spin, by our plane-wave PAW DFT code. That relaxed the cell's atoms again at its volume, to 0.003 eV/Å, and found its force constants by perturbation theory, at 300 eV and Γ. They were interpolated to 4×4×4 wavevectors, with the long-ranged forces of the Born charges. A mode's diffusivity sums its couplings to the others by the heat flux, and we gave that sum's delta function a Gaussian's standard deviation of 0.28 meV, which is four spacings of the lower half of the modes. The modes have Bose–Einstein statistics, and the structure is frozen at every temperature. Anharmonicity, the long free paths of sound waves, any electrons' heat and a film's interfaces are left out.", "known_error": "It usually reads low, and it failed its check on changes. For about 35 chalcogenide glasses and films at room temperature, it gave a median of about 0.75 of the measured value, and 0.6 to 1.15 for eight in ten. Most bulk selenides read about 0.7, as did Ge₂Sb₂Te₅, the best-measured film, while one laboratory's films and two Te-rich glasses mostly read high. It followed the changes among bulk Ge–Ga–Se glasses, but among like tellurides it did worse than assuming none. Other temperatures are unchecked, and many such glasses soften or crystallise below 600 K.", "at_300_k_w_per_m_k": 0.155, "along_x_y_and_z_at_300_k_w_per_m_k": [0.161, 0.158, 0.145], "by_temperature_w_per_m_k": {"100 K": 0.145, "150 K": 0.151, "200 K": 0.153, "250 K": 0.154, "300 K": 0.155, "400 K": 0.155, "500 K": 0.156, "600 K": 0.156}}, "dielectric_response": {"method": "Perturbation theory in r²SCAN+rVV10 by our DFT code, on one shifted k-point, with the ions' part from the harmonic modes at Γ. One soft mode can dominate that part in a cell.", "known_error": "These weren't checked against measurements, and defect levels in a quenched cell's gap can inflate them. In 99 chalcogenide cells the electronic constant was a median 6% above that of a method in VASP, and the static one 9%. In this cell, the program warned that the k-points may be too few for this response.", "electronic_dielectric_constant": 20.6, "static_dielectric_constant": 69.9, "mean_born_charges_e": {"Ge": 2.11, "Sb": 3.65, "Te": -1.89}}, "notes_on_the_results": {"remarks": ["4 of the 6 melts showed Bragg peaks at first, and ended amorphous only when cooled again, faster."]}, "run_times": ["r²SCAN+rVV10 relaxation, perturbation theory with a field and Allen–Feldman sums in our DFT code (100 atoms): 3,443 s on 16 vCPUs (AMD EPYC)."]}